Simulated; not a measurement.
{"formula": "CuAuAl2", "space_group": "Pmm2", "property": "electric field gradients and quadrupole couplings", "method": {"name": "r²SCAN", "program": "dft", "known_error": "These runs use's own PAW data, which differ from the ground state's."}, "notes": ["The gradients are for atoms at rest. Vzz is the tensor's principal value of largest size. A coupling is the size of eQVzz/h, for the isotope's tabulated quadrupole moment Q (Stone, IAEA, INDC(NDS)-0833, 2021). A site's number counts its element's sites in the structure's order.", "Spin–orbit coupling is left out, which can move the gradients at and beside Au. In our tests it moved some heavy elements' by next to nothing, and Bi's in Bi₂Se₃ by over half."], "caution": "Some of these results are doubtful; see the notes after them.", "values": {"sites": {"Cu": {"Vzz_1e21_V_per_m2": -1.36, "asymmetry": 0.31, "isotope": "63Cu", "quadrupole_coupling_size_MHz": 7.26, "highest_NQR_line_MHz": 3.69}, "Au": {"Vzz_1e21_V_per_m2": -14.8, "asymmetry": 0.42, "Vzz_axis": "along c (towards a neighbouring Al)", "isotope": "197Au", "quadrupole_coupling_size_MHz": 195, "highest_NQR_line_MHz": 101}, "Al1": {"Vzz_1e21_V_per_m2": -1.78, "asymmetry": 0.57, "isotope": "27Al", "quadrupole_coupling_size_MHz": 6.33, "highest_NQR_line_MHz": 1.8}, "Al2": {"Vzz_1e21_V_per_m2": -1.77, "asymmetry": 0.55, "isotope": "27Al", "quadrupole_coupling_size_MHz": 6.28, "highest_NQR_line_MHz": 1.79}}}, "structure": {"cell": {"a": 3.085, "b": 3.679, "c": 5.242}, "sites": [["Cu", "1a", 0, 0, 0], ["Au", "1d", 0.5, 0.5, 0.294], ["Al", "1a", 0, 0, 0.5158], ["Al", "1d", 0.5, 0.5, 0.8031]], "relaxed_in": "r²SCAN", "starting_structure": "a calculated one from the Alexandria database"}, "ground_state": {"method": "r²SCAN", "program": "dft", "energy_above_hull_meV_per_atom": 135, "magnetic_order": "none"}, "notes_on_the_results": {"notes": ["By Löwdin's projections in the DFT code, Au's d orbitals hold 9.58 electrons, and dxy + dx²−y² − (dxz + dyz)/2 − dz² is +0.04, with z along the axis of Vzz. These counts move charge from anions to cations, so they compare only between sites with like neighbours, and to about 0.03 electron. A positive imbalance makes Vzz more positive, but uneven p orbitals, which aren't counted, often outweigh it.", "The gradient at Au is less sure than the known error says. Those of linear gold(I) were 11 to 38% too small, and those of square-planar gold(III) up to 1.9 mm/s off, most of all where the measured one is near zero.", "At Cu, Al1 and Al2, a coarser mesh of k-points may change the gradient by up to a quarter, or by 0.04 × 10²¹ V/m² where it is small."]}, "run_times": {"this_property": ["r²SCAN single point with electric field gradients (4 atoms, 16,380 k-points): 79 s on 4 vCPUs (Intel Xeon).", "r²SCAN single point with electric field gradients on a coarser k-mesh as a check (4 atoms, 6,336 k-points): 38 s on 4 vCPUs (Intel Xeon).", "r²SCAN single point (4 atoms, 3,510 k-points): 65 s on 4 vCPUs (Intel Xeon).", "Together these used 12 vCPU-minutes."]}}